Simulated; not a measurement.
{"formula": "KTbMgBr6", "space_group": "P-31c", "property": "refractive index and optical absorption", "method": {"name": "r²SCAN+rVV10 by independent particles, moved to HSE06's gap, without excitons, local fields, phonons or spin–orbit coupling", "program": "our DFT code", "known_error": "We have no test with 4f electrons held in the core, and in our tests on 54 other crystals with direct gaps over 1.2 eV, it missed the refractive index measured below the gap by 3% on average."}, "notes": ["The 4f electrons of Tb are held in the core, so every transition from or to them is missing, and the real crystal can absorb light below these onsets.", "The onsets rest on HSE06's gap, which is too narrow in such halides, and leave out excitons, which lower a real edge and so take back part of that error. In our tests on five, that gap lay from 1.5 eV under the measured edge of absorption to 0.3 above it.", "The remaining notes are on the crystal's structure and ground state.", "Tb is calculated as trivalent, with its 4f electrons held in the core, so their moment and levels are left out. Its PAW file is pslibrary's, regenerated with an added f projector that was set by agreement with VASP.", "The gap in r²SCAN+rVV10 is usually too narrow, but the 4f levels that are left out, above all Pr's and Tb's, can really lie inside a wide gap, and make the real one narrower still."], "values": {"refractive_index_at_long_wavelengths": 1.77, "electronic_permittivity": 3.12, "refractive_index_at_589_nm": 1.8, "refractive_index_at_589_nm_by_polarisation": {"across c": 1.81, "along c": 1.78}, "birefringence_at_long_wavelengths": 0.02, "birefringence_at_589_nm": 0.023, "abbe_number": 32, "onset_of_direct_absorption_at_1_per_μm_eV": 5.64, "onset_above_band_gap_eV": 0.11, "onset_of_direct_absorption_at_10_per_μm_eV": 5.73, "direct_absorption_at_589_nm_per_μm": 0, "efficiency_of_an_ideal_solar_cell_0.5_μm_thick_by_direct_absorption_percent": 0.0}, "structure": {"cell": {"a": 7.079, "c": 13.817}, "sites": [["K", "2b", 0, 0, 0], ["Tb", "2c", "1/3", "2/3", 0.25], ["Mg", "2d", "2/3", "1/3", 0.25], ["Br", "12i", 0.0133, 0.3763, 0.6359]], "relaxed_in": "r²SCAN+rVV10", "starting_structure": "a calculated one from the Alexandria database"}, "ground_state": {"method": "r²SCAN+rVV10", "program": "our DFT code", "energy_above_hull_meV_per_atom": 28, "magnetic_order_without_4f_moments": "none"}, "notes_on_the_results": {"notes": ["Every transition is moved up by 0.72 eV, which makes the least direct gap 5.56 eV, as in HSE06. The band gap in HSE06 is 5.53 eV, and without phonons nothing is absorbed between the two.", "The transition across r²SCAN+rVV10's least direct gap, at Γ, is forbidden or nearly so: its Kane energy 2|p|²/m is under 0.01 eV. The first transition at that point whose mean Kane energy is 1 eV or more lies 0.10 eV higher.", "The polarisations' onsets lie close together: their spread, from where one reaches 1 per μm to where all do, is 0.03 eV.", "Up to 13 eV, the mean ε₂, smoothed by 0.1 eV, has peaks of 3.7 at 6.2 eV, 5.2 at 8.3 eV and 5.0 at 9.5 eV."]}, "run_times": {"this_property": ["Our DFT code, HSE06 single point with band energies (18 atoms, 12 k-points, bands at 4 k-points): 2.6 min on 16 vCPUs (Intel Xeon).", "Our DFT code, r²SCAN+rVV10 single point with independent-particle optics (18 atoms, 32 k-points, 185 bands, k·p interpolation between the k-points): 2.4 min on 4 vCPUs (Intel Xeon).", "Our DFT code, r²SCAN+rVV10 single point with independent-particle optics (18 atoms, 32 k-points, 1 k-point for the optics, 66 empty bands): 58 s on 4 vCPUs (Intel Xeon).", "Together these used 55 vCPU-minutes."]}}